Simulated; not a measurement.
{"formula": "K4NaCe3O8", "space_group": "R-3m", "property": "relaxed structure and formation energy", "method": {"name": "r²SCAN+U (U = 1 eV on Ce)", "program": "dft", "known_error": "On oxides and halides of Ce and uranium in our tests, it missed measured formation enthalpies by 0.04 eV per atom on average."}, "notes": ["A learned potential took the relaxation's first steps, and DFT finished it. No distortion of lower symmetry was looked for, except any that an order of spins or orbitals brings, so the crystal may be unstable against one.", "The hull is built from a list of measured and predicted phases of these elements, in the same method. Most of those were relaxed by a learned potential and then loosely by DFT, which in a few left the potential's cell as it was.", "The energies of the metals with a U, and of O₂, F₂ and Cl₂, each have a shift that is fitted to measured formation enthalpies.", "The states at the Fermi level are averaged over about 0.1 eV.", "A label such as K1 counts that element's sites, in the structure's order.", "The formation energy is relative to bcc K, bcc Na, Ce's fitted energy and O₂'s fitted energy.", "Our list of phases has no other structure of this formula, so none was compared.", "r²SCAN+U can choose the wrong magnetic order, or give one to a crystal that really has none.", "The moment on Ce is the spin alone, without the orbital moment, which opposes the spin and is usually larger."], "caution": "Some of these results are doubtful; see the notes after them.", "values": {"formation_energy_eV_per_atom": -2.752, "energy_above_hull_meV_per_atom": 23, "band_gap_eV": 0.0, "states_at_fermi_level_per_eV_per_atom": 0.68, "unenhanced_sommerfeld_coefficient_mJ_per_K2_per_mol_of_atoms": 1.6, "density_g_per_cm3": 4.45, "volume_Å3_per_atom": 16.97, "magnetic_order": "ferromagnetic", "kind_of_order_is_decided_in_this_method": false, "net_moment_μB_per_formula_unit": 1.0, "dimensions_of_bonding": 3, "is_polar": false, "nearest_neighbours_Å": {"Ce–O": 2.29, "Na–O": 2.51, "K–O": 2.69}, "neighbours": {"K1": "6 O at 2.69 Å", "K2": "6 O (2 at 2.78 and 4 at 2.89 Å) [KO₆ octahedron, angles 78 to 102°]", "Na": "6 O at 2.51 Å [NaO₆ octahedron, angles 80 to 100°]", "Ce": "6 O (4 at 2.29 and 2 at 2.39 Å) [CeO₆ octahedron, angles 81 to 99°]", "O1": "3 Ce at 2.39 Å and 3 K at 2.78 Å", "O2": "2 Ce at 2.29 Å, 1 Na at 2.51 Å and 3 K (1 at 2.69 and 2 at 2.89 Å)"}, "shortest_distances_of_other_pairs_Å": {"K–K": 3.57, "Na–Ce": 3.57, "Ce–Ce": 3.57, "K–Na": 3.71, "K–Ce": 3.71}, "lowest_mixture_of_other_formulas": [{"formula": "K3NaCe2O6", "space_group": "C2/c", "share_of_atoms": 0.75, "formation_energy_eV_per_atom": -2.708, "structure_is_by_analogy": true}, {"formula": "KCeO2", "space_group": "R-3m", "share_of_atoms": 0.25, "formation_energy_eV_per_atom": -2.978, "structure_is_by_analogy": true}], "energy_above_that_mixture_meV_per_atom": 23}, "structure": {"cell": {"a": 7.13, "c": 18.503}, "sites": [["K", "3a", 0, 0, 0], ["K", "9e", 0.5, 0, 0], ["Na", "3b", 0, 0, 0.5], ["Ce", "9d", 0.5, 0, 0.5], ["O", "6c", 0, 0, 0.2321], ["O", "18h", 0.1527, 0.8473, 0.104]], "relaxed_in": "r²SCAN+U (U = 1 eV on Ce)", "before_relaxation": {"source": "a calculated one from the Alexandria database", "space_group": "R-3m", "cell": {"a": 7.19, "c": 18.666}, "sites": [["K", "3a", 0, 0, 0], ["K", "9e", 0.5, 0, 0], ["Na", "3b", 0, 0, 0.5], ["Ce", "9d", 0.5, 0, 0.5], ["O", "6c", 0, 0, 0.2315], ["O", "18h", 0.1518, 0.8482, 0.1046]]}}, "notes_on_the_results": {"notes": ["Through its 6 O, Na shares edges with 6 Ce. Through its 6 O, Ce shares edges with 2 Na and 4 Ce. That count leaves out K.", "The magnetic order is undecided, since the lowest states are too close to rank with confidence.", "Occupations of the f shells' natural orbitals, out of 1 for each spin, with U = 1 eV on Ce: Ce, majority 0.33, 0.10 × 2, 0.06, 0.03, 0.02 × 2 and minority 0.09, 0.08, 0.05, 0.03, 0.02 × 2, 0.00.", "The electrons with a U may settle in several states, and this is the lowest that a search found in this cell.", "Any gap is under 0.05 eV. Its Fermi level lies less than 0.1 eV above a gap of about 2.3 eV, with 1 electron between them for every 16 atoms, and about 0.1 eV below a gap of about 0.7 eV, with 2 holes between them for every 16 atoms.", "The crystal comes out as a metal with its U, which suits insulators: a U favours moments, and an order of charges or orbitals that would open a gap can be missed."]}, "run_times": {"relaxation_and_ground_state": ["The learned potential PET-MAD, first guess at the structure, which DFT may not use (16 atoms): 12 s on 4 vCPUs (AMD EPYC).", "r²SCAN+U single point, 6 runs (16 atoms): from 9 s (4×4×4 k-mesh, light settings) to 89 s (50 k-points, spin-polarised) on 4 vCPUs, summing to 3.5 min.", "r²SCAN+U single point, 8 runs (spin-polarised): from 21 s (32 atoms, 32 k-points, light settings) to 2.7 min (32 atoms, 512 k-points) on 16 vCPUs, summing to 11 min.", "r²SCAN+U search for the lowest filling of the orbitals, 2 runs (16 atoms, 2×2×2 k-mesh, spin-polarised, light settings): 23 to 88 s each on 4 vCPUs (Intel Xeon).", "r²SCAN+U relaxation (16 atoms, 162 k-points, spin-polarised, 6 steps): 2.8 min on 16 vCPUs (Intel Xeon).", "r²SCAN+U single point with band energies, 2 runs (16 atoms, 1,024 k-points, spin-polarised): 2.1 min (bands at 13 k-points) and 2.2 min (bands at 102 k-points) on 16 vCPUs (Intel Xeon).", "Together these used 5.3 vCPU-hours."]}}